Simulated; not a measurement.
{"formula": "Rb2PdTe2", "space_group": "Immm", "property": "electric field gradients and quadrupole couplings", "method": {"name": "r²SCAN+rVV10", "program": "dft", "known_error": "In our tests on 74 crystals, 83 quadrupole couplings of various elements lay typically 10% from the measured ones, and within 25% four times in five, though small ones can be far off."}, "notes": ["The gradients are for atoms at rest. Vzz is the tensor's principal value of largest size. A coupling is the size of eQVzz/h, for the isotope's tabulated quadrupole moment Q (Stone, IAEA, INDC(NDS)-0833, 2021).", "Spin–orbit coupling is left out, which can move the gradients at and beside Te. In our tests it moved some heavy elements' by next to nothing, and Bi's in Bi₂Se₃ by over half.", "The remaining notes are on the crystal's structure and ground state.", "Without spin–orbit coupling, a narrow gap in r²SCAN+rVV10 of a compound of Sb, Te, Hg or Tl can be too wide as well as too narrow.", "With spin–orbit coupling a gap in r²SCAN+rVV10 is usually too narrow, so it needn't be nearer the real one than the gap without."], "structure": {"cell": {"a": 4.028, "b": 8.082, "c": 10.614}, "sites": [["Rb", "4i", 0, 0, 0.3013], ["Pd", "2b", 0, 0.5, 0.5], ["Te", "4g", 0, 0.2155, 0]], "relaxed_in": "r²SCAN+rVV10", "starting_structure": "a calculated one from the Materials Project"}, "values": {"sites": {"Rb": {"Vzz_1e21_V_per_m2": 3.64, "asymmetry": 0.4, "Vzz_axis": "along a", "isotope": "87Rb", "quadrupole_coupling_size_MHz": 11.8, "highest_NQR_line_MHz": 6.03}, "Pd": {"Vzz_1e21_V_per_m2": null}, "Te": {"Vzz_1e21_V_per_m2": -30.7, "asymmetry": 0.01}}}, "ground_state": {"method": "r²SCAN+rVV10", "program": "dft", "energy_above_hull_meV_per_atom": 0, "magnetic_order": "none"}, "notes_on_the_results": {"notes": ["In 10²¹ V/m², Vzz comes out as −2.71 (asymmetry 0.49) at Pd. That isn't given as a value, since it's what is left of large parts that cancel, on which our codes have disagreed."]}, "run_times": {"this_property": ["r²SCAN+rVV10 single point with electric field gradients (5 atoms, 288 k-points): 13 s on 4 vCPUs (AMD EPYC)."]}}